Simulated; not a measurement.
{"formula": "BaB2Se4", "space_group": "Cccm", "property": "self-trapping of a carrier as a small polaron", "of": {"carrier": "hole"}, "method": {"name": "r²SCAN+rVV10 supercell at one k-point, searched from several distortions in PBEsol, with the carrier's self-interaction avoided by taking its energy from an orbital of the distorted, neutral cell and its forces from a run with a twentieth of it, and corrected for the cell's size", "program": "VASP 6.6.1, with our DFT code for the permittivities, and pydefect 0.10.1 for the correction", "known_error": "In 34 cases in oxides and halides, of which only three were free holes, it agreed with measurement on whether a carrier traps itself."}, "notes": ["A starting distortion around a single atom was calculated for Se, and for no other element.", "The remaining notes are on the crystal's structure and ground state.", "The crystal lies 16 meV per atom above another structure of this formula, one built by analogy with a form of BaB₂S₄, in space group Cc.", "The gap in r²SCAN+rVV10 is typically 20 to 30% too narrow, by our tests."], "values": {"trapping_energy_eV": 0.0}, "structure": {"cell": {"a": 5.542, "b": 11.079, "c": 11.089}, "sites": [["Ba", "4a", 0, 0, 0.25], ["B", "8l", 0.0002, 0.2517, 0], ["Se", "8k", 0.25, 0.25, 0.1393], ["Se", "8l", 0.2495, 0.8894, 0]], "relaxed_in": "r²SCAN+rVV10", "starting_structure": "a calculated one, made by putting other elements into a structure from the Materials Project or the Crystallography Open Database and relaxing it with the learned potential PET-OMat"}, "ground_state": {"method": "r²SCAN+rVV10", "program": "our DFT code", "energy_above_hull_meV_per_atom": 16, "magnetic_order": "none"}, "notes_on_the_results": {"notes": ["The supercell has 56 atoms, and its images lie 11.1 Å apart. In that cell, at one mean-value k-point, away from Γ, VASP relaxed four starting distortions with PBEsol, and then with r²SCAN+rVV10 the lowest that stayed localised and the likeliest that didn't. In r²SCAN+rVV10, at that k-point, the undistorted cell's highest filled orbital is 93% on Se, counting only what lies within spheres about the atoms.", "No self-trapped hole was found. Held on and around one Se (one with 2 B and 2 Ba neighbours), it costs 0.17 eV more than a free hole at the valence-band top, and is on the verge of spreading out. So the trapping energy is given as 0. A large polaron, wider than the cell, isn't ruled out."]}, "run_times": {"this_property": ["Our DFT code, r²SCAN single point, 2 runs (14 atoms): 9 s (24 k-points) and 20 s (144 k-points) on 4 vCPUs (AMD EPYC).", "Our DFT code, r²SCAN single point with band energies (14 atoms, 24 k-points, bands at 56 k-points): 12 s on 16 vCPUs (AMD EPYC).", "Our DFT code, r²SCAN single point with band energies (14 atoms, 24 k-points, bands at 8 k-points): 13 s on 4 vCPUs (AMD EPYC).", "Our DFT code, r²SCAN DFPT Γ-point phonons, permittivity and Born charges with their ground state (14 atoms, 48 k-points, further k-points of its own for the field's response): 2.6 min on 16 vCPUs (Intel Xeon).", "pydefect, finite-size charge corrections, 6 runs: 3 to 7 s each on 4 vCPUs (AMD EPYC), summing to 24 s."]}}